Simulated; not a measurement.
{"formula": "Na10EuSn12", "space_group": "I-43m", "property": "Mössbauer parameters", "of": {"nucleus": "151Eu"}, "method": {"name": "r²SCAN", "program": "dft", "known_error": "In our tests its isomer shifts missed 26 measured ones by 1.3 mm/s on average, of a range of 14."}, "notes": ["The parameters are for atoms at rest. Velocities are for the γ ray of 21.54 keV.", "The isomer shift is against EuF₃, from the density at the nucleus by a straight line that is fitted to the measured shifts of 26 sites. It spreads the shifts of Eu(II) about half as widely again as they are measured. For Eu(III) it has held only in oxides and a fluoride. Beside Cl and Br, r²SCAN left that ion partly divalent, and its shift 4 mm/s too low.", "The values leave out spin–orbit coupling.", "The remaining notes are on the crystal's structure and ground state.", "r²SCAN puts Eu's filled 4f levels too high, which narrows the gap of a compound of divalent Eu or closes it, and its volume can be 5% too small.", "With spin–orbit coupling a gap in r²SCAN is usually too narrow, so it needn't be nearer the real one than the gap without.", "r²SCAN can choose the wrong magnetic order, or give one to a crystal that really has none."], "caution": "The crystal's structure or ground state is in some doubt; see the notes after the results.", "structure": {"cell": {"a": 11.233}, "sites": [["Na", "8c", 0.1942, 0.1942, 0.1942], ["Na", "12d", 0.25, 0.5, 0], ["Eu", "2a", 0, 0, 0], ["Sn", "24g", 0.0912, 0.0912, 0.7211]], "relaxed_in": "r²SCAN", "starting_structure": "a measured one from the Crystallography Open Database"}, "values": {"sites": {"Eu": {"isomer_shift_mm_per_s": -10.1, "quadrupole_coupling_mm_per_s": 0}}}, "ground_state": {"method": "r²SCAN", "program": "dft", "energy_above_hull_meV_per_atom": 0, "magnetic_order": "antiferromagnetic"}, "notes_on_the_results": {"notes": ["No hyperfine field is given, since in our tests at Eu and Gd its contact part was 3 to 8 times the whole measured field.", "The remaining notes are on the crystal's structure and ground state.", "The spins lie 9.7 Å or more apart and hardly couple, so they would be paramagnetic at all but the lowest temperatures.", "The ground state's band edges weren't searched for again with spin–orbit coupling, so its gap with that may be too wide.", "At its size, the gap in r²SCAN is typically 20 to 40% too narrow, by our tests, and can be under half the real one."]}, "run_times": {"this_property": ["r²SCAN single point with electric field gradients (46 atoms, 32 k-points, spin-polarised): 60 s on 16 vCPUs (AMD EPYC)."]}}